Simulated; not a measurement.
{"formula": "Ca3AuZn3", "space_group": "C2/m", "property": "Mössbauer parameters", "of": {"nucleus": "197Au"}, "method": {"name": "r²SCAN", "program": "dft", "known_error": "Those of linear gold(I) were 11 to 38% too small, and those of square-planar gold(III) up to 1.9 mm/s off, most of all where the measured one is near zero."}, "notes": ["Spin–orbit coupling is left out, which can move the gradients at and beside Au. In our tests it moved some heavy elements' by next to nothing, and Bi's in Bi₂Se₃ by over half.", "Where the asymmetry is near 1, the signs and Vzz's axis say little.", "The line was fitted to shifts from −1.47 to +2.45 mm/s, so one outside that range may be further off."], "structure": {"cell": {"a": 10.804, "b": 4.355, "c": 15.101, "beta": 108.64}, "sites": [["Ca", "4i", 0.0365, 0, 0.3863], ["Ca", "4i", 0.1098, 0, 0.9228], ["Ca", "4i", 0.2525, 0, 0.2353], ["Au", "4i", 0.2564, 0, 0.6116], ["Zn", "4i", 0.3672, 0, 0.4626], ["Zn", "4i", 0.405, 0, 0.9229], ["Zn", "4i", 0.4543, 0, 0.7695]], "relaxed_in": "r²SCAN", "starting_structure": "a calculated one from the Alexandria database"}, "values": {"sites": {"Au": {"isomer_shift_mm_per_s": null, "quadrupole_splitting_mm_per_s": -1.34, "Vzz_1e21_V_per_m2": -11.4, "asymmetry": 0.83, "Vzz_axis": "towards a neighbouring Zn"}}}, "ground_state": {"method": "r²SCAN", "program": "dft", "energy_above_hull_meV_per_atom": 51, "magnetic_order": "none"}, "notes_on_the_results": {"notes": ["The parameters are for atoms at rest. Velocities are for the γ ray of 77.3 keV. The splitting has the sign of eQVzz, for the ground level's tabulated quadrupole moment Q of +547 mb (Stone, IAEA, INDC(NDS)-0833, 2021).", "At Au the isomer shift comes out as +5.47 mm/s.", "By Löwdin's projections in the DFT code, Au's d orbitals hold 9.73 electrons, and dxy + dx²−y² − (dxz + dyz)/2 − dz² is +0.01, with z along the axis of Vzz. These counts move charge from anions to cations, so they compare only between sites with like neighbours, and to about 0.03 electron. A positive imbalance makes Vzz more positive, but uneven p orbitals, which aren't counted, often outweigh it.", "The isomer shift is against a source in Pt, from the density at the nucleus by a straight line that is fitted to the measured shifts of 12 sites. It misses those by nearly a fifth of their range, so the shift isn't given as a value."]}, "run_times": {"this_property": ["r²SCAN single point with electric field gradients (14 atoms, 720 k-points): 92 s on 16 vCPUs (Intel Xeon).", "r²SCAN single point with electric field gradients on a coarser k-mesh as a check (14 atoms, 288 k-points): 1.8 min on 4 vCPUs (Intel Xeon).", "r²SCAN single point (14 atoms, 288 k-points): 31 s on 16 vCPUs (Intel Xeon).", "Together these used 40 vCPU-minutes."]}}